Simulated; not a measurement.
{"formula": "CoNiPt", "space_group": "P2_1/m", "property": "electric field gradients and quadrupole couplings", "method": {"name": "r²SCAN", "program": "our DFT code", "known_error": "These runs use our DFT code's usual PAW data, as the ground state did."}, "notes": ["The gradients are for atoms at rest. Vzz is the tensor's principal value of largest size. A coupling is the size of eQVzz/h, for the isotope's tabulated quadrupole moment Q (Stone, IAEA, INDC(NDS)-0833, 2021).", "Spin–orbit coupling is left out, which can move the gradients at and beside Pt. In our tests it moved some heavy elements' by next to nothing, and Bi's in Bi₂Se₃ by over half.", "We haven't compared a gradient at Pt with measurement, so the known error doesn't cover it.", "The gradients are those of the magnetic state, whose order, uneven filling of the orbitals or slight distortion can give a site a gradient or an asymmetry that the structure's symmetry forbids. Where it makes a site's atoms differ, the largest is given. An NQR line leaves out the hyperfine field of that order, which would split it.", "The remaining notes are on the crystal's structure and ground state.", "r²SCAN puts the magnetic metals Cr, Fe and Co too low in energy beside many of their compounds, so one that has been made can seem unstable, most of all where that element is among its competing phases.", "r²SCAN can give a metal moments that are too large, or that the real one lacks, and can choose the wrong order."], "caution": "Some of these results are doubtful; see the notes after them.", "structure": {"cell": {"a": 4.518, "b": 2.64, "c": 6.478, "beta": 104.05}, "sites": [["Co", "2e", 0.0316, 0.25, 0.332], ["Ni", "2e", 0.2262, 0.25, 0.9934], ["Pt", "2e", 0.4729, 0.25, 0.6822]], "relaxed_in": "r²SCAN", "starting_structure": "a calculated one from the Alexandria database"}, "values": {"sites": {"Co": {"Vzz_1e21_V_per_m2": 1.03, "asymmetry": 0.83, "isotope": "59Co", "quadrupole_coupling_size_MHz": 10.4, "highest_NQR_line_MHz": 2.07}, "Ni": {"Vzz_1e21_V_per_m2": 0.67, "asymmetry": 0.21, "isotope": "61Ni", "quadrupole_coupling_size_MHz": 2.64, "highest_NQR_line_MHz": 1.33}, "Pt": {"Vzz_1e21_V_per_m2": -5.94, "asymmetry": 0.72, "Vzz_axis": "along b (towards a neighbouring Pt)"}}}, "ground_state": {"method": "r²SCAN", "program": "our DFT code", "energy_above_hull_meV_per_atom": 92, "magnetic_order": "ferromagnetic"}, "notes_on_the_results": {"notes": ["By Löwdin's projections in our DFT code, Pt's d orbitals hold 9.03 electrons, and dxy + dx²−y² − (dxz + dyz)/2 − dz² is +0.05, with z along the axis of Vzz. These counts move charge from anions to cations, so they compare only between sites with like neighbours, and to about 0.03 electron. A positive imbalance makes Vzz more positive, but uneven p orbitals, which aren't counted, often outweigh it.", "The gradient at Pt is what is left of large parts that cancel.", "The gradient at Ni is less sure than the known error says. In our repeats of gradients over 0.3 × 10²¹ V/m² that passed our other checks, our DFT code's and VASP's sizes differed by over a quarter at 17 of 48 sites of Ni, against 4% of the sites of most other elements.", "At Co and Ni, a coarser mesh of k-points may change the gradient by up to a quarter, or by 0.04 × 10²¹ V/m² where it is small.", "Where the asymmetry is near 1, Vzz's sign and axis say little.", "The remaining notes are on the crystal's structure and ground state.", "Another structure of this formula, one from Alexandria in space group Imm2, lies 67 meV per atom below the crystal."]}, "run_times": {"this_property": ["Our DFT code, r²SCAN single point with electric field gradients (6 atoms, 5,320 k-points, spin-polarised): 8.0 min on 16 vCPUs (Intel Xeon).", "Our DFT code, r²SCAN single point with electric field gradients on a coarser k-mesh as a check (6 atoms, 2,380 k-points, spin-polarised): 2.0 min on 16 vCPUs (Intel Xeon).", "Our DFT code, r²SCAN single point (6 atoms, 1,144 k-points, spin-polarised): 34 s on 16 vCPUs (AMD EPYC).", "Together these used 2.8 vCPU-hours."]}}